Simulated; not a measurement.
{"formula": "ReO2Cl3", "space_group": "Pnnm", "property": "electric field gradients and quadrupole couplings", "method": {"name": "r²SCAN+rVV10", "program": "dft", "known_error": "In our tests on 74 crystals, 83 quadrupole couplings of various elements lay typically 10% from the measured ones, and within 25% four times in five, though small ones can be far off."}, "notes": ["The gradients are for atoms at rest. Vzz is the tensor's principal value of largest size. A coupling is the size of eQVzz/h, for the isotope's tabulated quadrupole moment Q (Stone, IAEA, INDC(NDS)-0833, 2021). A site's number counts its element's sites in the structure's order. The gradients are calculated with harder PAW data than usual, which can change the gradients at elements other than Re by about a tenth.", "Spin–orbit coupling is left out, which can move the gradients at and beside Re. In our tests it moved some heavy elements' by next to nothing, and Bi's in Bi₂Se₃ by over half.", "The remaining notes are on the crystal's structure and ground state.", "In a crystal of molecules, the gap in r²SCAN+rVV10 was typically 35 to 45% narrower than by G₀W₀ in our tests."], "values": {"sites": {"Re": {"Vzz_1e21_V_per_m2": -12.0, "asymmetry": 0.7, "Vzz_axis": "along c", "isotope": "187Re", "quadrupole_coupling_size_MHz": 564, "highest_NQR_line_MHz": 157}, "O": {"Vzz_1e21_V_per_m2": 6.08, "asymmetry": 0.03, "isotope": "17O", "quadrupole_coupling_size_MHz": 3.77, "highest_NQR_line_MHz": 1.13}, "Cl1": {"Vzz_1e21_V_per_m2": -13.9, "asymmetry": 0.43, "isotope": "35Cl", "quadrupole_coupling_size_MHz": 27.6, "highest_NQR_line_MHz": 14.2}, "Cl2": {"Vzz_1e21_V_per_m2": 19.7, "asymmetry": 0.13, "isotope": "35Cl", "quadrupole_coupling_size_MHz": 38.8, "highest_NQR_line_MHz": 19.5}, "Cl3": {"Vzz_1e21_V_per_m2": 19.4, "asymmetry": 0.12, "isotope": "35Cl", "quadrupole_coupling_size_MHz": 38.4, "highest_NQR_line_MHz": 19.2}}}, "structure": {"cell": {"a": 8.002, "b": 8.091, "c": 7.603}, "sites": [["Re", "4g", 0.0726, 0.2428, 0], ["O", "8h", 0.1071, 0.3645, 0.1756], ["Cl", "4e", 0, 0, 0.2131], ["Cl", "4g", 0.2094, 0.7234, 0], ["Cl", "4g", 0.3288, 0.1231, 0]], "relaxed_in": "r²SCAN+rVV10", "starting_structure": "a calculated one from the Materials Project"}, "ground_state": {"method": "r²SCAN+rVV10", "program": "dft", "energy_above_hull_meV_per_atom": 2, "magnetic_order": "none"}, "notes_on_the_results": {"notes": ["By Löwdin's projections, Re's d orbitals hold 4.80 electrons, and dxy + dx²−y² − (dxz + dyz)/2 − dz² is +0.07, with z along the axis of Vzz. These counts move charge from anions to cations, so they compare only between sites with like neighbours, and to about 0.03 electron. A positive imbalance makes Vzz more positive, but uneven p orbitals, which aren't counted, often outweigh it."]}, "run_times": {"this_property": ["r²SCAN+rVV10 single point with electric field gradients (24 atoms, 96 k-points, 800 eV cutoff): 40 s on 16 vCPUs (AMD EPYC).", "r²SCAN+rVV10 single point (24 atoms, 96 k-points): 21 s on 16 vCPUs (AMD EPYC).", "Together these used 16 vCPU-minutes."]}}